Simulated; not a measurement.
{"formula": "InIrBr6", "space_group": "C2", "property": "refractive index and optical absorption", "method": {"name": "r²SCAN+rVV10 by independent particles, moved to HSE06's gap, without excitons, local fields, phonons or spin–orbit coupling", "program": "dft", "known_error": "In our tests on 54 crystals with direct gaps over 1.2 eV, it missed the refractive index measured below the gap by 3% on average, while Abbe numbers were about a quarter too high, and absorption near the edge was often only half the measured."}, "notes": ["Local fields would lower the index and the absorption most for light polarised perpendicular to its layers. In our tests on four layered semiconductors, that index less the one within the layers was 0.2 to 0.6 too high, so a large birefringence may be half the real one, and a small one many times too small or of the wrong sign. If p, d or f levels of Ir form a band edge, spin–orbit coupling mixes them, which can brighten a weak or forbidden transition, though not one that parity forbids.", "If this gap lies between the filled and the empty d levels of Ir, excitations within that shell can absorb light far below it.", "The onsets share the error of HSE06's gap. In our tests on nine compounds of Pd, Pt or Ir without moments, none an oxide, fluoride or chloride, HSE06 missed the measured gap by 0.3 eV on average, either way.", "Coordinates of k are in the reciprocal axes of the conventional cell.", "The remaining notes are on the crystal's structure and ground state.", "In our tests on compounds of Rh, Ir, Pd, Pt or Au with oxygen or a halogen, the gap in r²SCAN+rVV10 was typically 30 to 50% narrower than HSE06's, which may itself be too wide."], "caution": "Some of these results are doubtful; see the notes after them.", "structure": {"cell": {"a": 6.59, "b": 11.373, "c": 6.475, "beta": 109.12}, "sites": [["In", "2a", 0, 0, 0], ["Ir", "2a", 0, 0.6664, 0], ["Br", "4c", 0.226, 0.8213, 0.2401], ["Br", "4c", 0.2324, 0.6651, 0.7648], ["Br", "4c", 0.2323, 0.5132, 0.2381]], "relaxed_in": "r²SCAN+rVV10", "starting_structure": "a calculated one from the Open Quantum Materials Database"}, "values": {"refractive_index_at_long_wavelengths": 2.16, "electronic_permittivity": 4.67, "refractive_index_at_589_nm": 2.26, "refractive_index_at_589_nm_by_polarisation": {"nearly perpendicular to the ab plane": 2.18, "at 4° from a": 2.3, "along b": 2.3}, "birefringence_at_long_wavelengths": 0.093, "birefringence_at_589_nm": 0.12, "abbe_number": 15, "onset_of_direct_absorption_at_1_per_μm_eV": 3.36, "onset_above_band_gap_eV": 0.2, "onset_of_direct_absorption_at_10_per_μm_eV": 3.54, "direct_absorption_at_589_nm_per_μm": 0, "efficiency_of_an_ideal_solar_cell_0.5_μm_thick_by_direct_absorption_percent": 2.0}, "ground_state": {"method": "r²SCAN+rVV10", "program": "dft", "energy_above_hull_meV_per_atom": 0, "magnetic_order": "none"}, "notes_on_the_results": {"notes": ["Every transition is moved up by 0.98 eV, which makes the least direct gap 3.22 eV, as in HSE06. The band gap in HSE06 is 3.16 eV, and without phonons nothing is absorbed between the two.", "The transition across r²SCAN+rVV10's least direct gap, at the zone-boundary point k = (0, 1, 0.5), is forbidden or nearly so: its Kane energy 2|p|²/m is under 0.01 eV. The first transition at that point whose mean Kane energy is 1 eV or more lies 1.98 eV higher.", "The polarisations' onsets lie close together: their spread, from where one reaches 1 per μm to where all do, is 0.05 eV.", "Up to 10 eV, the mean ε₂, smoothed by 0.1 eV, has peaks of 2.8 at 4.0 eV, 5.1 at 6.0 eV, 4.7 at 8.3 eV and 5.0 at 9.1 eV.", "Sunlight (AM1.5G) offers 1.2 mA/cm² above the band gap of 3.16 eV, of which a film 500 nm thick on a mirror, with no reflection at its front, absorbs 0.8 by direct transitions. With only the radiative loss of a perfect absorber with that gap, a film's efficiency would be 2.0%.", "Spin–orbit coupling, which is left out, narrows the least direct gap by 0.10 eV, and may move the onsets by as much."]}, "run_times": {"this_property": ["HSE06 single point with band energies (8 atoms, 36 k-points, bands at 7 k-points): 17 s on 16 vCPUs (AMD EPYC).", "r²SCAN+rVV10 single point with independent-particle optics (8 atoms, 80 k-points, 83 bands, k·p interpolation between the k-points): 39 s on 4 vCPUs (AMD EPYC).", "r²SCAN+rVV10 single point with independent-particle optics (8 atoms, 80 k-points, 1 k-point for the optics, 21 empty bands): 24 s on 4 vCPUs (AMD EPYC).", "Together these used 8.7 vCPU-minutes."]}}